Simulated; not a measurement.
{"formula": "Cs2KEuF6", "space_group": "Fm-3m", "property": "orbital make-up of the electronic states", "method": {"name": "r²SCAN, with Löwdin's projections of the states", "program": "our DFT code", "known_error": "In our tests on 61 crystals, our DFT code and VASP agreed within 0.05 eV on a centre and 1 point on a share nine times in ten, but another choice of orbitals often changes a share by 10 to 60% of itself, and typically moves a centre by 0.1 eV, or by 0.3 for an early metal's d and 0.7 for a metal's p."}, "notes": ["Our DFT code projects the states on free atoms' orbitals, made orthogonal by Löwdin's method, and our own script averages over energy, so counts and shares are approximate.", "A shell's centre is the mean energy of the middle 80% of its filled states, over all its element's atoms, and its marks are the means around their 10% and 90% points. Its count includes its share of the bonds, so a formally empty shell has one too.", "What a shell has below the lowest energy that is counted, as in the 2s bands of N, O and F, is left out, so its count can be short.", "Energies are from the valence-band top, and states are counted down to −12 eV, or −17 for Cs 5p and K 3p. A shell may have gaps between its marks, so its centre is a mean and needn't be a level. Weight in a distant band can pull a mark far out, and the centre too.", "The shares of the highest filled and the lowest empty state are means over any states that are degenerate with them. Those within 0.3 eV can differ, since a flatter band nearby can outweigh that state.", "The rest of the states lies in shells that aren't named, such as most elements' outer s, or in no orbital, as between the atoms. Most metals' empty p shells aren't projected on, so their neighbours' counts and shares take in part of that weight.", "The empty d shell of Cs isn't projected on, so the other atoms' shares take in part of that weight.", "The d shell of Eu is wide enough to take in part of the neighbours' states, so its weight in the filled states can be too high.", "These states are calculated without spin–orbit coupling, which would split Cs 5p and Eu 4f.", "The remaining notes are on the crystal's structure and ground state.", "r²SCAN puts Eu's filled 4f levels too high, which narrows the gap of a compound of divalent Eu or closes it, and its volume can be 5% too small. It also binds trivalent Eu too weakly, by about 0.6 eV for each Eu atom beyond its usual error, in our test against measurement.", "Beside the open 4f shell of trivalent Ce, Eu or Yb, the gap in r²SCAN usually opens at the 4f levels, and was 4 to 8 times too narrow in our tests on five oxides.", "r²SCAN can choose the wrong magnetic order, or give one to a crystal that really has none."], "caution": "The crystal's structure or ground state is in some doubt; see the notes after the results.", "values": {"filled_shells": {"Cs 5p": {"electrons_per_atom": 5.9, "centre_eV": -6.74, "lower_mark_eV": -6.9, "upper_mark_eV": -6.4}, "K 3p": {"electrons_per_atom": 6.0, "centre_eV": -10.72, "lower_mark_eV": -10.8, "upper_mark_eV": -10.7}, "Eu 5d": {"electrons_per_atom": 1.1, "centre_eV": -3.26, "lower_mark_eV": -5.6, "upper_mark_eV": -2.9}, "Eu 4f": {"electrons_per_atom": 6.1, "centre_eV": -0.6, "lower_mark_eV": -2.1, "upper_mark_eV": 0.0}, "F 2p": {"electrons_per_atom": 5.7, "centre_eV": -2.62, "lower_mark_eV": -3.3, "upper_mark_eV": -2.2}}, "shares_within_0.3_eV_of_the_valence_band_top_percent": {"Eu 4f": 90, "F 2p": 9, "the rest": 1}, "shares_within_0.3_eV_of_the_conduction_band_bottom_percent": {"Eu 4f": 91, "F 2p": 8, "the rest": 1}, "shares_of_the_highest_filled_state_percent": {"Eu 4f": 87, "F 2p": 12, "the rest": 1}, "shares_of_the_lowest_empty_state_percent": {"Eu 4f": 92, "F 2p": 7, "the rest": 1}, "other_spins_edge_below_the_valence_band_top_eV": 2.09, "other_spins_edge_above_the_conduction_band_bottom_eV": 3.73, "top_and_bottom_have_opposite_spins": false}, "structure": {"cell": {"a": 9.531}, "sites": [["Cs", "8c", 0.25, 0.25, 0.25], ["K", "4a", 0, 0, 0], ["Eu", "4b", 0.5, 0.5, 0.5], ["F", "24e", 0.2672, 0, 0]], "relaxed_in": "r²SCAN", "starting_structure": "a calculated one from the Alexandria database"}, "ground_state": {"method": "r²SCAN", "program": "our DFT code", "energy_above_hull_meV_per_atom": 0, "magnetic_order": "ferromagnetic", "kind_of_order_is_decided_in_this_method": false}, "notes_on_the_results": {"notes": ["The highest energy at which Cs 5p holds most of the states is −6.53 eV, and the next band begins 2.95 eV above that. The highest energy at which K 3p holds most of the states is −10.68 eV, and the next band begins 3.70 eV above that.", "The remaining notes are on the crystal's structure and ground state.", "Its Eu has a moment of about 6 μB, which marks it as trivalent, or nearly so. The real trivalent ion has no moment in its ground state, since its orbital moment, which is left out here, cancels its spin. r²SCAN also puts its one empty majority-spin 4f level at or just above the Fermi level, which closes any real gap or makes it far too narrow.", "The magnetic order is undecided, since the lowest states are too close to rank with confidence.", "A distortion to a lower symmetry strains the crystal by up to 0.3% and shifts atoms by up to 0.05 Å, which is averaged out in the structure that is given."]}, "run_times": {"this_property": ["Our DFT code, r²SCAN single point with density of states (10 atoms, 6×6×6 k-mesh, 10×10×10 k-mesh for the density of states, spin-polarised): 22 s on 16 vCPUs (AMD EPYC)."]}}